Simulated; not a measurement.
{"formula": "Yb3Al5O12", "space_group": "Ia-3d", "property": "refractive index and optical absorption", "method": {"name": "r²SCAN by independent particles, moved to HSE06's gap, without excitons, local fields, phonons or spin–orbit coupling", "program": "dft", "known_error": "We have no test on compounds of ytterbium, and in our tests on 54 other crystals with direct gaps over 1.2 eV, it missed the refractive index measured below the gap by 3% on average."}, "notes": ["Spin–orbit coupling, which is left out, splits a partly filled f shell, and may change the gap and this spectrum markedly.", "The onsets share the error of HSE06's gap. We have no test on such magnets, and in our tests on 44 magnetic insulators of 3d metals HSE06 missed the measured gap by 0.7 eV on average.", "The remaining notes are on the crystal's structure and ground state.", "r²SCAN binds trivalent Yb too weakly, by about 0.6 eV for each Yb atom beyond its usual error, and divalent YbCl₂ by 0.4, in our tests against measurement. It also puts Yb's filled 4f levels too high, which narrows the gap of a compound of divalent Yb or closes it.", "Beside the open 4f shell of trivalent Ce, Eu or Yb, the gap in r²SCAN usually opens at the 4f levels, and was 4 to 8 times too narrow in our tests on five oxides.", "With spin–orbit coupling a gap in r²SCAN is usually too narrow, so it needn't be nearer the real one than the gap without.", "r²SCAN can choose the wrong magnetic order, or give one to a crystal that really has none."], "caution": "Some of these results are doubtful; see the notes after them.", "structure": {"cell": {"a": 11.916}, "sites": [["Yb", "24c", 0.125, 0, 0.25], ["Al", "16a", 0, 0, 0], ["Al", "24d", 0.375, 0, 0.25], ["O", "96h", 0.0301, 0.0519, 0.6493]], "relaxed_in": "r²SCAN", "starting_structure": "a measured one from the Crystallography Open Database"}, "values": {"refractive_index_at_long_wavelengths": 1.73, "electronic_permittivity": 3.01, "refractive_index_at_589_nm": 1.75, "abbe_number": 74, "onset_of_direct_absorption_at_1_per_μm_eV": 5.05, "onset_above_band_gap_eV": 0.0, "onset_of_direct_absorption_at_10_per_μm_eV": 5.83, "direct_absorption_at_589_nm_per_μm": 0, "efficiency_of_an_ideal_solar_cell_0.5_μm_thick_by_direct_absorption_percent": 0.0}, "measured": ["Measured: refractive index 1.83 (garnet, at 1060 nm).", "Measured: refractive index 1.848 (garnet, single crystal, at 589 nm)."], "ground_state": {"method": "r²SCAN", "program": "dft", "energy_above_hull_meV_per_atom": 0, "magnetic_order": "antiferromagnetic", "kind_of_order_is_decided_in_this_method": false}, "notes_on_the_results": {"notes": ["The shift to HSE06's gap, of 3.93 eV, is probably set by d or f levels. It would then be false for the other transitions, and this spectrum far from the real one.", "Every transition is moved up by 3.93 eV, which makes the least direct gap 5.05 eV, as in HSE06. That is also its band gap.", "The transition across r²SCAN's least direct gap, at Γ, is forbidden or nearly so: its Kane energy 2|p|²/m is under 0.01 eV. No transition at that point up to 3.0 eV higher has a mean Kane energy of 1 eV.", "Up to 12 eV, the mean ε₂, smoothed by 0.1 eV, has peaks of 0.27 at 5.2 eV, 0.87 at 6.0 eV and 0.80 at 6.5 eV.", "The shift exceeds the gap that it corrects, so the strength of the absorption near the edge is uncertain. Where that absorption is strong, the index is uncertain too, even at long wavelengths. In a magnet one shift for all transitions is crude, and those within an ion's own shell, which colour many such crystals, are missing. r²SCAN misplaces the f levels of Yb, so the transitions from or to them are unreliable.", "The remaining notes are on the crystal's structure and ground state.", "The magnetic order is undecided, since the lowest states are too close to rank with confidence.", "The gap depends on the order: in r²SCAN and on the same k-points, another state, with a net moment of 3.0 μB per formula unit, has a gap that is 0.09 eV narrower.", "The ground state's band edges weren't searched for again with spin–orbit coupling, so its gap with that may be too wide."]}, "run_times": {"this_property": ["HSE06 single point with band energies (80 atoms, 2×2×2 k-mesh, bands at 2 k-points, spin-polarised): 16 min on 32 vCPUs (Intel Xeon).", "r²SCAN single point with independent-particle optics, 2 runs (80 atoms, 4×4×4 k-mesh, spin-polarised): 3.4 min (1 k-point for the optics, 156 empty bands) and 82 min (260 empty bands, k·p interpolation between the k-points) on 16 vCPUs.", "Together these used 31 vCPU-hours."]}}